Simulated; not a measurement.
{"formula": "LiY3S4", "space_group": "Pm-3m", "property": "electric field gradients and quadrupole couplings", "method": {"name": "r²SCAN", "program": "dft", "known_error": "In our tests on 74 crystals, 83 quadrupole couplings of various elements lay typically 10% from the measured ones, and within 25% four times in five, though small ones can be far off."}, "notes": ["The gradients are for atoms at rest. Vzz is the tensor's principal value of largest size. A coupling is the size of eQVzz/h, for the isotope's tabulated quadrupole moment Q (Stone, IAEA, INDC(NDS)-0833, 2021). A site's number counts its element's sites in the structure's order."], "caution": "Some of these results are doubtful; see the notes after them.", "values": {"sites": {"Li": {"Vzz_1e21_V_per_m2": 0.0}, "Y": {"Vzz_1e21_V_per_m2": 0.49, "asymmetry": 0.0}, "S1": {"Vzz_1e21_V_per_m2": 0.0}, "S2": {"Vzz_1e21_V_per_m2": -0.48, "asymmetry": 0.0, "Vzz_axis": "along ⟨100⟩ (towards a neighbouring Li)", "isotope": "33S", "quadrupole_coupling_size_MHz": 0.806, "highest_NQR_line_MHz": 0.403}}}, "structure": {"cell": {"a": 5.489}, "sites": [["Li", "1a", 0, 0, 0], ["Y", "3c", 0, 0.5, 0.5], ["S", "1b", 0.5, 0.5, 0.5], ["S", "3d", 0.5, 0, 0]], "relaxed_in": "r²SCAN", "starting_structure": "a calculated one from the Alexandria database"}, "ground_state": {"method": "r²SCAN", "program": "dft", "energy_above_hull_meV_per_atom": 0, "magnetic_order": "none"}, "notes_on_the_results": {"notes": ["By Löwdin's projections, S2's p orbital along the axis of Vzz holds 1.70 electrons, and the two across it 1.60 each on average. These counts move charge from anions to cations, so they compare only between sites with like neighbours, and to about 0.03 electron. In our tests an imbalance of under 0.2 electron followed the gradient poorly.", "At Y, a coarser mesh of k-points may change the gradient by up to a quarter, or by 0.04 × 10²¹ V/m² where it is small."]}, "run_times": {"this_property": ["r²SCAN single point with electric field gradients, 2 runs (8 atoms): 13 s (1,024 k-points) and 19 s (2,916 k-points) on 4 vCPUs (Intel Xeon).", "r²SCAN single point (8 atoms, 9×9×9 k-mesh): 7 s on 4 vCPUs (Intel Xeon).", "Together these used 2.6 vCPU-minutes."]}}